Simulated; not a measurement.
{"formula": "CoRe2O8", "space_group": "P-3m1", "property": "one free layer's structure and bands, and the energy to peel it off the crystal", "method": {"name": "r²SCAN+U+rVV10 (U = 2.3 eV on Co), with HSE06 for the gap that is marked so", "program": "dft", "known_error": "Layers with moments or a Hubbard U are all but untested against measurement, and in our tests of r²SCAN+rVV10 on others its exfoliation energies lay within the wide scatter of measurements for three crystals and 35% under the one measurement for a fourth, the gaps of 11 monolayers were on average a fifth narrower than tunnelling spectra give on a substrate (which itself narrows them), and the ionisation energies of three dichalcogenides were within 0.15 eV of the usual values on a substrate, so that with the narrow gaps their affinities came out 0.4 to 0.6 eV too large, while wide-gap BN's ionisation energy was 1.5 eV too small. Those tests were all without HSE06."}, "notes": ["Those differ slightly, which adds to the error of any difference between the runs, and can by itself fail a check.", "The layer's gap and levels depend on the Hubbard U, and on the program: in our tests on three such layers, two programs' gaps differed by 0.03 to 0.5 eV.", "The layer's other figures leave out spin–orbit coupling.", "The free layer keeps the order of spins that it has within the crystal, and no other was tried.", "The shortest contact between the crystal's layers is O–O.", "The layer was relaxed with about 14 Å of vacuum between its images, keeping its symmetry, and wasn't tested for distortions or unstable vibrations. Its cell is converged to about 0.3% by its stress, with any steps made between relaxations in fixed cells.", "The space group and the ground state are the bulk crystal's, as are the sizes of the errors in the later notes, though their warnings about the method hold for the layer too.", "The remaining notes are on the crystal's structure and ground state.", "In our tests on oxides, the gap in r²SCAN with a U missed measured ones by 0.5 eV on average, and was about as often too wide as too narrow.", "r²SCAN+U+rVV10 can choose the wrong magnetic order, or give one to a crystal that really has none."], "caution": "Some of these results are doubtful; see the notes after them.", "values": {"exfoliation_energy_meV_per_Å2": 27.4, "exfoliation_energy_meV_per_atom": 71, "layer_band_gap_eV": 3.19, "layer_gap_is_direct": null, "layer_least_direct_gap_within_one_spin_eV": 3.22, "layer_least_direct_gap_at": "M", "layer_band_gap_hse06_eV": 4.01, "layer_band_gap_with_spin_orbit_eV": 3.18, "layer_ionisation_energy_eV": 8.02, "layer_electron_affinity_eV": 4.84, "layer_magnetic_order": "ferromagnetic", "layer_net_moment_μB_per_formula_unit": 3.0, "layer_thickness_between_outermost_nuclei_Å": 6.86, "layer_strain_when_freed_percent": 0.2, "layer_spacing_in_the_crystal_Å": 5.9, "shortest_contact_between_layers_Å": 3.16}, "structure": {"free_layer": {"layer_group_in_its_standard_setting": "p-3m1", "cell": {"a": 5.76, "b": 5.76, "gamma": 120.0}, "columns": ["element", "x", "y", "height_Å", "moment_within_its_sphere_μB"], "atoms": [["Co", 0.0, 0.0, 0.0, 2.63], ["Re", 0.3333, 0.6667, -1.735, 0.01], ["Re", 0.6667, 0.3333, 1.735, 0.01], ["O", 0.3333, 0.6667, -3.428, 0.0], ["O", 0.1689, 0.3378, -1.164, 0.02], ["O", 0.1689, 0.8311, -1.164, 0.02], ["O", 0.6622, 0.8311, -1.164, 0.02], ["O", 0.3378, 0.1689, 1.164, 0.02], ["O", 0.8311, 0.1689, 1.164, 0.02], ["O", 0.8311, 0.6622, 1.164, 0.02], ["O", 0.6667, 0.3333, 3.428, 0.0]], "relaxed_in": "r²SCAN+U+rVV10 (U = 2.3 eV on Co)"}, "bulk_crystal": {"cell": {"a": 5.749, "c": 5.901}, "sites": [["Co", "1a", 0, 0, 0], ["Re", "2d", "1/3", "2/3", 0.291], ["O", "2d", "1/3", "2/3", 0.581], ["O", "6i", 0.1692, 0.8308, 0.195]], "relaxed_in": "r²SCAN+U+rVV10 (U = 2.3 eV on Co)", "starting_structure": "a calculated one from the Materials Project"}}, "ground_state": {"method": "r²SCAN+U+rVV10", "program": "dft", "energy_above_hull_meV_per_atom": 0, "magnetic_order": "ferromagnetic", "kind_of_order_is_decided_in_this_method": false}, "notes_on_the_results": {"notes": ["The layer's gap comes out indirect, with its valence top at M and its conduction bottom at K, but by under 0.1 eV, too little for the method to settle.", "In HSE06, by the DFT code, at the same positions and without spin–orbit coupling, the layer's gap is 4.01 eV. The crystal's gap in HSE06 is 3.82 eV.", "In the DFT code's r²SCAN+U+rVV10, the layer's gap is 3.18 eV with spin–orbit coupling and 3.19 eV without. The run with the coupling was started with the spins along the layer's normal.", "Its electrons with a Hubbard U keep the orbitals that they fill in the crystal.", "The remaining notes are on the crystal's structure and ground state.", "The magnetic order is undecided, since the lowest states are too close to rank with confidence.", "The gap depends on the order: in r²SCAN+U+rVV10 and on the same k-points, another state, with opposed spins and no net moment, has a gap that is 0.07 eV wider."]}, "run_times": {"this_property": ["r²SCAN+U+rVV10 single point, 3 runs (11 atoms, spin-polarised): from 10 s (80 k-points) to 29 s (16 k-points, cell with vacuum) on 4 vCPUs (AMD EPYC), summing to 68 s.", "r²SCAN+U+rVV10 single point (11 atoms, 80 k-points, spin-polarised): 8 s on 16 vCPUs (AMD EPYC).", "r²SCAN+U+rVV10 relaxation in a fixed cell, 3 runs (11 atoms, 16 k-points, spin-polarised, cell with vacuum): from 15 s (4 steps) to 22 s (6 steps) on 16 vCPUs (AMD EPYC), summing to 53 s.", "r²SCAN+U+rVV10 single point with band energies, 7 runs (11 atoms, 16 k-points, spin-polarised, cell with vacuum): from 7 s (bands at 15 k-points) to 24 s (bands at 45 k-points) on 16 vCPUs, summing to 1.8 min.", "HSE06 single point with band energies (11 atoms, 16 k-points, bands at 2 k-points, spin-polarised, cell with vacuum): 48 s on 16 vCPUs (AMD EPYC).", "HSE06 single point, 2 runs (11 atoms, 48 k-points, spin-polarised): 36 to 40 s each on 16 vCPUs (AMD EPYC).", "PBEsol+U single point (11 atoms, 18 k-points, spin-polarised): 3 s on 4 vCPUs (AMD EPYC).", "PBEsol+U search for the lowest filling of the orbitals (11 atoms, 18 k-points, spin-polarised, light settings): 66 s on 4 vCPUs (AMD EPYC).", "PBEsol+U single point, 5 runs (11 atoms, 18 k-points, spin-polarised): 6 to 7 s each on 4 vCPUs (AMD EPYC), summing to 34 s.", "r²SCAN+U+rVV10+SOC single point with band energies (11 atoms, 16 k-points, bands at 14 k-points, cell with vacuum): 1.7 min on 16 vCPUs (AMD EPYC).", "Together these used 1.9 vCPU-hours."]}}